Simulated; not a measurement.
{"formula": "Mg6In5Ga", "space_group": "C2/m", "property": "plasma frequency and Fermi velocity", "method": {"name": "r²SCAN", "program": "The DFT code and BoltzTraP2 26.3.1", "known_error": "In our tests on 28 metals, its plasma frequencies missed the measured ones by 13% in the median and were mostly too high, most of all in the magnets Fe and FeSn, at 1.7 and 2.6 times the measured."}, "notes": ["BoltzTraP2 interpolated the bands from 14470 irreducible k-points. The sums over the Fermi surface are at 300 K, without spin–orbit coupling. The plasma frequency is Drude's, unscreened. All electrons are taken to have one mean free path λ, which isn't calculated. Correlations that make electrons heavier are left out."], "caution": "The crystal's structure or ground state is in some doubt; see the notes after the results.", "values": {"plasma_frequency_eV": 7.77, "rms_fermi_velocity_1e5_m_per_s": 12.1, "resistivity_times_mean_free_path_1e-16_ohm_m2": 10.4, "lowest_plasma_frequency_eV": 6.86, "highest_plasma_frequency_eV": 8.19, "resistivity_times_mean_free_path_along_best_axis_1e-16_ohm_m2": 9.6, "resistivity_times_mean_free_path_along_worst_axis_1e-16_ohm_m2": 12.1}, "structure": {"cell": {"a": 9.663, "b": 9.98, "c": 5.747, "beta": 101.56}, "sites": [["Mg", "4i", 0.2538, 0, 0.7421], ["Mg", "8j", 0.2458, 0.3372, 0.7477], ["In", "2a", 0, 0, 0], ["In", "4g", 0, 0.3347, 0], ["In", "4h", 0, 0.1694, 0.5], ["Ga", "2d", 0, 0.5, 0.5]], "relaxed_in": "r²SCAN", "starting_structure": "a calculated one from the Alexandria database"}, "ground_state": {"method": "r²SCAN", "program": "dft", "energy_above_hull_meV_per_atom": 40, "magnetic_order": "none"}, "notes_on_the_results": {"notes": ["The plasma frequency is 8.19 eV at 3° from c, 8.17 along b and 6.86 at 3° from the normal to the bc plane, with a root mean square of 7.77. On their own k-mesh, these sums have 0.36 states per eV and atom at the Fermi level.", "The resistivity times λ is 9.60 × 10⁻¹⁶ Ω m² at 2° from c, 9.81 along b and 12.1 at 2° from the normal to the bc plane, with a harmonic mean of 10.4.", "The remaining notes are on the crystal's structure and ground state.", "Another structure of this formula, one from Alexandria in space group Cmmm, lies 26 meV per atom below the crystal."]}, "run_times": {"this_property": ["r²SCAN single point with band energies, 19 runs (12 atoms, 196 k-points): from 18 s (bands at 88 k-points) to 2.2 min (bands at 2,067 k-points) on 16 vCPUs (Intel Xeon), summing to 19 min.", "BoltzTraP2, band interpolation and Boltzmann transport, 4 runs (12 atoms): from 11 s (6 bands, 88 irreducible k-points) to 23 s (7 bands, 1,800 irreducible k-points) on 4 vCPUs (AMD EPYC), summing to 62 s.", "BoltzTraP2, band interpolation and Boltzmann transport, 2 runs (12 atoms, 7 bands): 3.0 min (5,338 irreducible k-points) and 12 min (14,470 irreducible k-points) on 32 vCPUs.", "Together these used 13 vCPU-hours."]}}